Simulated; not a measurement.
{"formula": "LaRhIrGe2", "space_group": "P4/nmm", "property": "surface energy and work function", "of": {"face": "(1 0 1)", "termination": "half a plane of La, with RhGe at 1.02 Å beneath it as cut"}, "method": {"name": "r²SCAN on a slab", "program": "dft", "known_error": "In our r²SCAN tests, work functions were 0.2 eV too low on average and up to 0.7 (37 faces of 16 crystals), and five elements' mean surface energies within 21% of measurement; compounds' are untested."}, "notes": ["The surface stress is rough: in our test on one face of a metal, it went from 0.8 to 1.9 N/m with the mesh and the thickness.", "The cut leaves half of one plane on each side, and a face that ends in a whole plane can have very different values.", "The cut breaks 21.2 La–Ge (3.27 to 3.31 Å), 8.5 La–Ir (3.27 Å), 4.2 Ir–Ge (2.51 Å), 4.2 La–Rh (3.36 Å), 4.2 Rh–Ge (2.51 Å) and 4.2 Rh–Rh (3.05 Å) bonds per nm², for the two new faces together.", "The slab is bare and stoichiometric. A learned potential (PET-OMat) chose its cut and starting positions, from which r²SCAN relaxed it. A reconstruction may have been missed, and no other thickness was tried.", "The values leave out spin–orbit coupling."], "values": {"surface_energy_J_per_m2": 1.39, "work_function_eV": 3.28, "tensile_surface_stress_averaged_over_directions_N_per_m": 2.0, "outer_atoms_move_out_from_slab_middle_A": {"La": -0.4}}, "structure": {"origin_choice": 2, "cell": {"a": 4.312, "c": 10.061}, "sites": [["La", "2c", 0.25, 0.25, 0.2562], ["Rh", "2a", 0.75, 0.25, 0], ["Ir", "2c", 0.25, 0.25, 0.6274], ["Ge", "2b", 0.75, 0.25, 0.5], ["Ge", "2c", 0.25, 0.25, 0.8729]], "relaxed_in": "r²SCAN", "starting_structure": "a calculated one from the Open Quantum Materials Database", "slab": {"atoms": 30, "thickness_A": 11.9, "surface_cell": {"a": 4.31, "b": 10.95, "gamma": 90.0}}}, "ground_state": {"method": "r²SCAN", "program": "dft", "energy_above_hull_meV_per_atom": 0, "magnetic_order": "none"}, "notes_on_the_results": {"notes": ["Another cut of this face gives 1.42 J/m², as the mean of its two sides."]}, "run_times": {"this_property": ["The learned potential PET-OMat, first guess at the structure, which DFT may not use (10 atoms): 8 s on 4 vCPUs (Intel Xeon).", "The learned potential PET-OMat, screening and relaxations of candidate slabs, 4 runs (at most 112 atoms): from 42 s (1 face) to 4.4 min (13 faces) on 16 vCPUs (AMD EPYC), summing to 6.9 min.", "r²SCAN relaxation in a fixed cell, 5 runs (cell with vacuum): from 17 s (20 atoms, 81 k-points, 4 steps) to 1.7 min (30 atoms, 36 k-points, 7 steps) on 16 vCPUs, summing to 4.3 min.", "r²SCAN single point, 9 runs: from 10 s (10 atoms, 1,183 k-points) to 86 s (30 atoms, 65 k-points, cell with vacuum) on 16 vCPUs, summing to 4.5 min.", "Together these used 4.2 vCPU-hours.", "These runs were for 5 cuts of its faces together."]}}